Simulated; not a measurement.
{"material": "amorphous SiO₂/largely crystalline HfO₂ with an oxide layer of 75% Y and 25% La", "family": "dipole layers between amorphous silica and largely crystalline hafnia", "design": {"dopant": "Y", "codopant": "La", "share": 25}, "added_cations_1e14_per_cm2": {"La": 1.81, "Y": 5.44}, "method": "Learned potentials made this structure. NEP89 quenched the two films, and PET-MAD relaxed them, and then, with every mass set to 25 u, melted the middle of the stack at 5000 K, held it at 3200 K for 4.5 ps, cooled it to 1400 K in 9 ps and then to 100 K, and relaxed it. r²SCAN at 500 eV (PAW, Γ point, dipole correction) then relaxed it for up to 12 steps, towards 0.12 eV/Å. Atoms tagged 0 stayed where the potentials put them, and those tagged 2 moved as one body. The undoped stacks' and crystalline oxides' values were calculated beforehand in the DFT code, with the same PAW files. A threshold shift is the vacuum step of a blank, which is the same stack with a layer of HfO₂, less this stack's.", "check_against_measurements": "This method missed its check: for six elements, differences between mean shifts were 0.32 V off, where 0.25 was allowed and predicting no change gives 0.44. That supports a large change's direction, and not its size. The other quantities are unchecked. Measured with Y alone, in other stacks: −0.14 V for 0.1 nm of its oxide, and −0.22 V for 0.7 nm (Zheng et al., IEEE Transactions on Electron Devices, 2022).", "limits": "There is no silicon channel, gate metal or fixed charge, and the layer was put at the interface by hand. The potentials have no explicit long-range electrostatics. PET-MAD's energies favour large dipoles more than r²SCAN's do, so it probably exaggerates differences between layers. The slab's free faces can set its gap. The melt's height is fixed by an assumed volume for each oxide, which the added thickness mostly repeats.", "note": "This is one small glass. Its step scatters from glass to glass by 0.6 to 1.2 V, depending on the layer, so only the mean of many is a prediction. A state's shares are as the DFT code divides it among the atoms, and another division would give other shares.", "zero_of_the_shifts": "The blank only adds HfO₂ to HfO₂, which should shift nothing, yet its vacuum step lies 0.26 ± 0.05 V from that of the stack with no layer, for an unknown cause. So the zero of these shifts is unsure by about that much, and those from the blank were mostly more negative than the measured ones.", "threshold_shift_of_all_cells_V": {"mean": -0.357, "standard_error": 0.072, "cells": 128, "mean_from_the_stack_with_no_layer": -0.092}, "r2SCAN": {"vacuum_step_hafnia_less_silica_eV": 1.188, "slab_gap_eV": 1.861, "highest_filled_state_shares": {"O": 0.95, "Si": 0.0, "Hf": 0.05, "La": 0.0, "Y": 0.0}, "lowest_empty_state_shares": {"O": 0.38, "Si": 0.11, "Hf": 0.0, "La": 0.0, "Y": 0.51}, "threshold_shift_V": -2.333, "largest_force_left_eV_per_angstrom": 0.09, "dopants": {"La": {"effective_coordination_number": 5.49, "oxygen_bond_angstrom": 2.453, "share_of_its_oxygens_on_Si": 0.17, "share_of_its_oxygens_on_Hf": 0.92}, "Y": {"effective_coordination_number": 4.53, "oxygen_bond_angstrom": 2.22, "share_of_its_oxygens_on_Si": 0.67, "share_of_its_oxygens_on_Hf": 0.41}}, "Si_O_Si_bridges": 40, "oxygens_on_one_Si": 16, "O_O_bonds": 0}, "structure_from_the_learned_potentials": {"cell_angstrom": [10.5, 10.5, 29.0], "elements": "O O O O O O O O O Si O O Si Si O Si Si Si O O O O O O O Si O O O O O Si O O O O O O O O O O Si Si Si O Si O O O Si O O O Si Si O O Si Si Si O Si O Si Si O O Si O Si Si O Hf O O Hf Hf Hf O O Hf Hf O O O O Hf O O O O Hf Hf Hf Hf Hf O O O O Hf Hf O O O Hf O Hf O O O Hf Hf O O Hf O O Hf O Hf O O O Hf Hf O O O O O O Hf O O O O O O O O O O O O La O Y O O O Y O Y O Y O O O Y La O Y", "tags": "01101110110101000101001000100111001000011100110111111101000100000100111121112212122111121122111111222112222212221121222222121221111122122212111111111111111111111111", "positions_angstrom": [[2.528, 2.356, 7.613], [2.429, 9.3, 10.172], [8.463, 10.153, 10.354], [9.384, 2.866, 5.34], [2.183, 3.424, 12.024], [9.941, 3.683, 11.659], [4.572, 3.944, 12.556], [5.701, 1.542, 7.998], [4.314, 1.894, 10.222], [1.638, 7.977, 9.775], [9.777, 0.232, 5.61], [2.112, 6.65, 10.638], [1.121, 2.605, 8.387], [9.685, 0.677, 13.192], [4.651, 5.591, 5.07], [5.046, 5.304, 8.225], [5.757, 1.38, 6.386], [9.111, 8.943, 9.458], [10.267, 6.33, 7.426], [4.297, 2.132, 16.771], [6.161, 8.542, 7.728], [0.676, 4.146, 8.23], [6.891, 8.178, 13.017], [8.3, 8.687, 6.058], [2.06, 7.514, 8.211], [2.782, 2.344, 5.994], [4.408, 8.914, 12.696], [6.246, 7.569, 5.285], [6.214, 5.723, 7.193], [9.698, 9.596, 13.296], [10.492, 8.228, 9.938], [8.884, 4.936, 11.272], [2.756, 3.814, 5.306], [6.211, 10.37, 5.911], [7.076, 2.058, 10.071], [10.495, 1.789, 7.546], [9.468, 9.701, 8.064], [2.093, 6.323, 5.901], [4.251, 1.66, 5.772], [5.674, 8.509, 10.532], [1.1, 2.284, 9.981], [7.908, 7.782, 9.387], [6.706, 8.83, 6.231], [8.045, 3.649, 5.927], [5.579, 7.99, 12.133], [6.133, 0.285, 11.635], [3.29, 5.213, 5.889], [7.173, 9.892, 15.573], [0.49, 1.398, 12.433], [5.134, 6.56, 9.241], [3.338, 2.906, 13.202], [5.3, 4.03, 9.23], [8.363, 1.276, 12.368], [7.259, 4.509, 11.59], [1.117, 7.121, 6.94], [7.525, 0.803, 11.032], [1.428, 1.684, 5.346], [7.371, 4.934, 5.098], [9.78, 4.975, 8.192], [0.731, 2.709, 11.515], [6.162, 5.963, 5.588], [6.855, 2.518, 5.95], [9.676, 9.382, 6.494], [8.59, 4.231, 7.367], [10.389, 1.69, 5.914], [6.283, 7.841, 9.18], [3.717, 4.89, 7.419], [0.492, 8.458, 6.248], [5.787, 9.429, 16.376], [9.153, 5.158, 9.679], [5.589, 2.348, 9.401], [6.014, 4.884, 12.606], [3.609, 9.202, 23.93], [5.292, 6.615, 19.781], [8.589, 5.893, 15.251], [8.806, 5.953, 18.202], [1.86, 2.801, 23.499], [1.86, 8.05, 23.497], [1.909, 6.637, 19.678], [7.112, 6.761, 23.866], [1.374, 5.855, 17.825], [3.609, 5.386, 22.399], [5.36, 8.049, 23.498], [0.769, 10.459, 16.474], [0.297, 1.788, 18.741], [10.35, 10.473, 20.336], [2.331, 3.455, 18.183], [0.113, 0.136, 22.398], [4.588, 10.075, 15.436], [9.346, 9.84, 18.227], [0.108, 3.952, 23.923], [5.359, 9.516, 22.11], [9.245, 10.251, 16.25], [3.796, 2.142, 18.74], [5.372, 9.739, 19.653], [2.179, 4.686, 16.192], [0.293, 3.82, 18.665], [5.822, 2.744, 18.775], [0.111, 6.762, 23.866], [3.611, 1.512, 23.872], [1.86, 4.265, 22.108], [10.019, 6.336, 16.55], [6.359, 1.986, 16.895], [8.862, 9.52, 22.106], [1.862, 1.539, 21.918], [8.863, 6.791, 21.912], [8.86, 2.799, 23.492], [0.111, 9.204, 23.923], [7.391, 4.48, 18.716], [7.107, 3.95, 23.919], [5.357, 1.537, 21.912], [7.111, 1.51, 23.863], [8.868, 1.175, 19.504], [0.966, 10.295, 18.564], [5.36, 6.788, 21.914], [5.702, 5.555, 18.173], [5.358, 2.8, 23.493], [8.859, 4.269, 22.104], [8.866, 1.54, 21.91], [0.109, 5.385, 22.397], [1.862, 6.787, 21.914], [7.11, 0.134, 22.397], [2.75, 0.547, 17.962], [3.61, 3.953, 23.925], [7.138, 3.895, 16.711], [7.109, 5.386, 22.397], [3.61, 0.135, 22.403], [0.393, 5.377, 20.179], [9.54, 1.273, 14.699], [6.665, 8.135, 19.669], [3.565, 5.572, 20.227], [3.943, 0.566, 20.153], [1.863, 9.514, 22.106], [8.861, 8.052, 23.494], [7.199, 0.176, 20.216], [3.61, 6.76, 23.869], [0.11, 1.511, 23.869], [5.358, 4.267, 22.103], [4.017, 8.179, 19.508], [7.11, 9.202, 23.923], [3.844, 5.458, 15.832], [0.973, 8.318, 19.157], [7.022, 5.512, 20.351], [0.946, 5.836, 15.196], [2.641, 3.101, 14.652], [3.792, 1.357, 13.108], [8.934, 7.988, 19.814], [6.511, 4.923, 14.078], [3.898, 10.468, 11.171], [5.737, 10.366, 17.741], [9.556, 8.238, 15.943], [10.286, 4.033, 16.76], [8.87, 7.613, 13.753], [9.203, 6.16, 12.21], [5.889, 5.838, 16.044], [8.855, 3.246, 19.388], [5.991, 0.261, 13.814], [5.757, 7.883, 16.565], [8.221, 1.339, 17.381], [5.239, 6.289, 12.026], [3.48, 5.172, 10.881], [8.559, 3.562, 14.916], [6.587, 2.04, 14.878], [2.8, 0.863, 15.821]]}, "structure_after_r2SCAN": {"cell_angstrom": [10.5, 10.5, 29.0], "elements": "O O O O O O O O O Si O O Si Si O Si Si Si O O O O O O O Si O O O O O Si O O O O O O O O O O Si Si Si O Si O O O Si O O O Si Si O O Si Si Si O Si O Si Si O O Si O Si Si O Hf O O Hf Hf Hf O O Hf Hf O O O O Hf O O O O Hf Hf Hf Hf Hf O O O O Hf Hf O O O Hf O Hf O O O Hf Hf O O Hf O O Hf O Hf O O O Hf Hf O O O O O O Hf O O O O O O O O O O O O La O Y O O O Y O Y O Y O O O Y La O Y", "tags": "01101110110101000101001000100111001000011100110111111101000100000100111121112212122111121122111111222112222212221121222222121221111122122212111111111111111111111111", "positions_angstrom": [[2.528, 2.356, 7.613], [2.526, 9.357, 10.144], [8.486, 10.127, 10.319], [9.384, 2.866, 5.34], [2.447, 3.569, 11.986], [10.208, 3.861, 11.689], [4.855, 4.085, 12.603], [5.701, 1.542, 7.998], [4.423, 1.858, 10.265], [1.699, 8.049, 9.77], [9.777, 0.232, 5.61], [2.154, 6.75, 10.665], [1.121, 2.605, 8.387], [9.943, 0.797, 13.055], [4.651, 5.591, 5.07], [5.046, 5.304, 8.225], [5.757, 1.38, 6.386], [9.15, 8.927, 9.453], [10.267, 6.33, 7.426], [4.792, 2.474, 16.68], [6.161, 8.542, 7.728], [0.676, 4.146, 8.23], [7.104, 8.378, 13.02], [8.3, 8.687, 6.058], [2.06, 7.514, 8.211], [2.782, 2.344, 5.994], [4.482, 8.851, 12.654], [6.246, 7.569, 5.285], [6.214, 5.723, 7.193], [10.026, 9.724, 13.043], [10.554, 8.274, 9.919], [9.062, 5.035, 11.286], [2.756, 3.814, 5.306], [6.211, 10.37, 5.911], [7.167, 2.063, 9.998], [10.495, 1.789, 7.546], [9.468, 9.701, 8.064], [2.093, 6.323, 5.901], [4.251, 1.66, 5.772], [5.825, 8.555, 10.527], [1.214, 2.35, 9.972], [7.971, 7.748, 9.324], [6.706, 8.83, 6.231], [8.045, 3.649, 5.927], [5.795, 8.114, 12.162], [6.26, 0.349, 11.663], [3.29, 5.213, 5.889], [7.669, 10.147, 15.477], [0.762, 1.538, 12.366], [5.161, 6.566, 9.257], [3.606, 3.075, 13.185], [5.367, 4.024, 9.192], [8.569, 1.34, 12.243], [7.481, 4.525, 11.582], [1.117, 7.121, 6.94], [7.628, 0.832, 10.982], [1.428, 1.684, 5.346], [7.371, 4.934, 5.098], [9.78, 4.975, 8.192], [0.979, 2.869, 11.496], [6.162, 5.963, 5.588], [6.855, 2.518, 5.95], [9.676, 9.382, 6.494], [8.59, 4.231, 7.367], [10.389, 1.69, 5.914], [6.341, 7.846, 9.18], [3.717, 4.89, 7.419], [0.492, 8.458, 6.248], [6.295, 9.74, 16.329], [9.214, 5.184, 9.676], [5.645, 2.354, 9.405], [6.317, 4.996, 12.645], [4.24, 9.688, 23.834], [5.891, 7.094, 19.693], [9.102, 6.177, 15.16], [9.418, 6.168, 18.062], [2.49, 3.288, 23.404], [2.491, 8.537, 23.402], [2.495, 7.042, 19.588], [7.742, 7.247, 23.77], [1.896, 6.247, 17.703], [4.24, 5.873, 22.304], [5.991, 8.536, 23.402], [1.241, 10.814, 16.37], [0.812, 2.219, 18.547], [11.02, 10.994, 20.25], [2.841, 3.876, 18.089], [0.744, 0.623, 22.303], [5.096, 10.37, 15.378], [9.865, 10.212, 18.213], [0.738, 4.438, 23.828], [5.989, 10.003, 22.014], [9.722, 10.56, 16.232], [4.28, 2.539, 18.646], [5.976, 10.202, 19.61], [2.702, 5.016, 16.118], [0.769, 4.239, 18.545], [6.323, 3.133, 18.691], [0.741, 7.249, 23.77], [4.242, 1.998, 23.776], [2.491, 4.752, 22.012], [10.596, 6.676, 16.395], [6.849, 2.335, 16.857], [9.493, 10.007, 22.01], [2.493, 2.025, 21.822], [9.494, 7.278, 21.816], [9.49, 3.286, 23.397], [0.742, 9.69, 23.828], [7.878, 4.82, 18.672], [7.738, 4.436, 23.823], [5.987, 2.024, 21.816], [7.742, 1.997, 23.767], [9.463, 1.573, 19.474], [1.482, 10.673, 18.486], [5.99, 7.275, 21.819], [6.224, 5.92, 18.125], [5.989, 3.286, 23.397], [9.49, 4.755, 22.009], [9.496, 2.027, 21.814], [0.74, 5.872, 22.302], [2.493, 7.274, 21.819], [7.741, 0.62, 22.301], [3.25, 0.922, 17.889], [4.241, 4.439, 23.83], [7.65, 4.246, 16.664], [7.74, 5.872, 22.302], [4.241, 0.621, 22.308], [0.951, 5.842, 20.084], [9.831, 1.415, 14.541], [7.269, 8.604, 19.496], [4.172, 6.036, 20.128], [4.526, 1.029, 20.05], [2.494, 10.001, 22.01], [9.492, 8.539, 23.398], [7.763, 0.668, 20.131], [4.24, 7.247, 23.774], [0.741, 1.997, 23.774], [5.988, 4.753, 22.008], [4.623, 8.646, 19.442], [7.741, 9.688, 23.827], [4.372, 5.721, 15.639], [1.528, 8.701, 19.053], [7.697, 6.042, 20.223], [1.506, 6.174, 15.062], [2.954, 3.362, 14.63], [4.016, 1.516, 13.172], [9.492, 8.134, 19.639], [6.946, 5.162, 14.05], [3.947, 10.506, 11.314], [6.289, 10.74, 17.646], [10.029, 8.554, 15.841], [10.864, 4.362, 16.593], [9.131, 7.844, 13.69], [9.344, 6.32, 12.144], [6.386, 6.15, 15.994], [9.374, 3.625, 19.306], [6.463, 0.628, 13.823], [6.244, 8.198, 16.561], [8.743, 1.706, 17.228], [5.556, 6.4, 12.046], [3.681, 5.516, 11.087], [9.104, 3.827, 14.941], [7.05, 2.378, 14.826], [3.279, 1.152, 15.756]]}, "run_times": ["melt and quench of 2 cells with the learned potential PET-MAD, 64 runs (164 atoms): 2,254 to 5,238 s each on 4 vCPUs (AMD EPYC, Intel Xeon).", "r²SCAN relaxation, 128 runs (164 atoms): 128 to 759 s each on 16 vCPUs (AMD EPYC, Intel Xeon).", "HSE06 single point, 4 runs (164 atoms): 476 to 512 s each on 16 vCPUs (AMD EPYC)."]}